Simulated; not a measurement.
{"formula": "LaAg4In2", "space_group": "I4/mmm", "property": "optical response and colour of a metal", "method": {"name": "r²SCAN", "program": "dft", "known_error": "In our tests on 21 metals, its reflectance near 633 nm missed the measured one by 4 percentage points in the median, but by 19 to 28 in copper, TiN and AuAl₂, and in an earlier test by 38 in VN."}, "notes": ["The spectrum is that of independent particles, without local fields or spin–orbit coupling. The free electrons' damping isn't calculated, but taken as 0.1 eV. The transitions between bands are smeared by 0.1 eV, and their lifetimes, which would smooth peaks and dips, are left out.", "A reflectance is a flat surface's at normal incidence, and the colour is that of its mirror reflection in daylight. They and ε are means over polarisations. The film is free-standing and has that mean ε, and the sunlight is AM1.5G. The sphere is far smaller than the wavelength, and a value for a range is a mean over photon energy.", "r²SCAN puts the filled d bands of Ag too high, so any transitions from them begin too low, in a true metal by some tenths of an eV. r²SCAN misplaces the f levels of La, so the transitions from or to them are unreliable.", "The lowest plasmon is taken as the first energy at which ε₁ rises through zero with an ε₂ under 2, or under 5 if that zero is sharp. The strongest peak of energy loss can lie far higher. Over 8 eV ε₁ often grazes zero, so the plasmon can be many eV wide, and another zero could have counted. Its energy hasn't been tested against measurement."], "values": {"unscreened_plasma_energy_of_free_electrons_eV": 4.41, "least_unscreened_plasma_energy_over_polarisations_eV": 4.21, "polarisation_of_plasmon_and_onset": "along c", "lowest_plasmon_eV": 9.92, "interband_onset_eV": null, "reflectance_percent": {"450 nm": 58, "550 nm": 61, "633 nm": 61, "650 nm": 61}, "permittivity_at_633_nm": {"ε1": -5.6, "ε2": 25}, "interband_ε2": {"0.5 eV": 71, "0.75 eV": 40, "1 eV": 33, "1.25 eV": 31, "1.5 eV": 29, "2 eV": 24, "3 eV": 12, "5 eV": 4.2}, "plasmonic_quality_−ε1/ε2_at_633_nm": 0.23, "colour_CIELAB": {"L*": 82, "a*": 0, "b*": 2, "C*": 2}, "sunlight_absorbed_by_an_opaque_piece_percent": 37, "daylight_through_a_10_nm_film_percent": 21, "width_of_hyperbolic_range_eV": 0.0, "absorption_of_a_small_sphere_in_water_um2_per_um3": {"400 to 700 nm": 16, "700 to 1350 nm": 4.8}, "mean_interband_ε2_from_800_to_2500_nm": 38}, "structure": {"cell": {"a": 7.22, "c": 5.737}, "sites": [["La", "2a", 0, 0, 0], ["Ag", "8h", 0.3081, 0.3081, 0], ["In", "4d", 0, 0.5, 0.25]], "relaxed_in": "r²SCAN", "starting_structure": "a calculated one from the Alexandria database"}, "ground_state": {"method": "r²SCAN", "program": "dft", "energy_above_hull_meV_per_atom": 35, "magnetic_order": "none"}, "notes_on_the_results": {"notes": ["The free electrons' plasma energy is 4.41 eV (4.2 across c and 4.8 along c). The plasmon is given for light polarised along c, where the crystal conducts best. With the transitions between bands, the lowest plasmon lies at 9.92 eV, where that polarisation's ε₁ rises through zero and ε₂, with the free electrons' part, is 1.2.", "For light polarised along c, the ε₂ of the transitions between bands is already over 1 at 0.3 eV, the lowest energy that is looked at, so no onset is given. A clear window, in which it stays under 1 just above the plasmon, is looked for only where the plasmon lies under 5 eV.", "At 633 nm, depending on the polarisation, it reflects 59% across c and 65% along c, a contrast of 6 points.", "The absorption of a small sphere of it in water has no strong, clear peak between 0.5 and 5 eV, but rises to 128 μm² per μm³ by 5 eV. The sphere's plasmon needs ε₁ near −3.5 and a small ε₂."]}, "run_times": {"this_property": ["r²SCAN single point with independent-particle optics (7 atoms, 8×8×8 k-mesh, 114 bands, k·p interpolation between the k-points): 72 s on 4 vCPUs (AMD EPYC)."]}}